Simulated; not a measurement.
{"formula": "PbPdIrO6", "space_group": "P-31c", "property": "relaxed structure and formation energy", "method": {"name": "r²SCAN", "program": "dft", "known_error": "On oxides and halides in our tests, it missed measured formation enthalpies by 0.07 eV per atom and volumes by 1% on average. Its competing phases and elements may have used any of our builds. Put on one zero, their energies agreed within 0.13 meV per atom in nine of ten, but about one magnetic run in fifty ended in another state."}, "notes": ["A learned potential took the relaxation's first steps, and DFT finished it. No distortion of lower symmetry was looked for, except any that an order of spins or orbitals brings, so the crystal may be unstable against one.", "The values with spin–orbit coupling rest on a further run, with no atom moved and the spins started along c. All the others leave it out. In our tests on four compounds of Pb, formation energies lay 0.12 eV per atom below measured enthalpies on average without the coupling, and 0.03 below with it.", "The hull is built from a list of measured and predicted phases of these elements, in the same method. Most of those were relaxed by a learned potential and then loosely by DFT, which in a few left the potential's cell as it was.", "In our tests the cohesive energies of 22 transition metals missed by 0.4 eV per atom on average, and a compound carries its elements' errors in proportion.", "Without spin–orbit coupling, which lowers free atoms of Tl, Pb, Bi and Po, the cohesive energy is too high.", "The formation energy is relative to fcc Pb, fcc Pd (ferromagnetic in r²SCAN, unlike the real metal; the moments lower that metal by about 10 meV per Pd atom), fcc Ir and O₂ molecules.", "Our list of phases has no other structure of this formula, so none was compared.", "With spin–orbit coupling a gap in r²SCAN is usually too narrow, so it needn't be nearer the real one than the gap without.", "The magnetic orders were compared without spin–orbit coupling, which is strong on Ir, and can change which is lowest.", "r²SCAN can choose the wrong magnetic order, or give one to a crystal that really has none."], "caution": "Some of these results are doubtful; see the notes after them.", "values": {"formation_energy_eV_per_atom": -0.774, "energy_above_hull_meV_per_atom": 51, "cohesive_energy_eV_per_atom": 4.23, "band_gap_eV": 0.13, "gap_is_direct": false, "least_direct_gap_eV": 0.2, "density_g_per_cm3": 8.24, "volume_Å3_per_atom": 13.48, "magnetic_order": "antiferromagnetic", "kind_of_order_is_decided_in_this_method": true, "net_moment_μB_per_formula_unit": 0.0, "formation_energy_with_spin_orbit_eV_per_atom": -0.753, "band_gap_with_spin_orbit_eV": 0.0, "dimensions_of_bonding": 3, "is_polar": false, "nearest_neighbours_Å": {"Ir–O": 1.94, "Pd–O": 2.0, "Pb–O": 2.45}, "neighbours": {"Pb": "6 O at 2.45 Å [PbO₆ octahedron, angles 87 to 93°]", "Pd": "6 O at 2.00 Å [PdO₆ octahedron, angles 78 to 94°]", "Ir": "6 O at 1.94 Å [IrO₆ octahedron, angles 81 to 94°]", "O": "1 Ir at 1.94 Å, 1 Pd at 2.00 Å (Ir–O–Pd 100°) and 1 Pb at 2.45 Å"}, "shortest_distances_of_other_pairs_Å": {"Pd–Ir": 3.02, "Pb–Pd": 3.96, "Pb–Ir": 3.96}, "lowest_mixture_of_other_formulas": [{"formula": "Pb2Ir2O7", "space_group": "Fd-3m", "share_of_atoms": 0.524, "formation_energy_eV_per_atom": -1.102, "structure_is_from": "the Materials Project"}, {"formula": "PbPd6O8", "space_group": "Fm-3m", "share_of_atoms": 0.238, "formation_energy_eV_per_atom": -0.736, "structure_is_by_analogy": true}, {"formula": "O2", "space_group": "C2/m", "share_of_atoms": 0.143, "formation_energy_eV_per_atom": -0.028, "structure_is_from": "the Materials Project"}, {"formula": "PdIrO4", "space_group": "P2/m", "share_of_atoms": 0.095, "formation_energy_eV_per_atom": -0.719, "structure_is_from": "our own calculations"}], "energy_above_that_mixture_meV_per_atom": 51}, "structure": {"cell": {"a": 5.23, "c": 10.243}, "sites": [["Pb", "2b", 0, 0, 0], ["Pd", "2c", "1/3", "2/3", 0.25], ["Ir", "2d", "2/3", "1/3", 0.25], ["O", "12i", 0.0085, 0.3757, 0.6459]], "relaxed_in": "r²SCAN", "before_relaxation": {"source": "a calculated one from the Alexandria database", "space_group": "P-31c", "cell": {"a": 5.324, "c": 10.118}, "sites": [["Pb", "2b", 0, 0, 0], ["Pd", "2c", "1/3", "2/3", 0.25], ["Ir", "2d", "2/3", "1/3", 0.25], ["O", "12i", 0.0092, 0.3781, 0.6431]]}}, "notes_on_the_results": {"notes": ["Through its 6 O, Pb shares corners with 6 Pd and 6 Ir. Through its 6 O, Pd shares edges with 3 Ir, and corners with 6 Pb. Through its 6 O, Ir shares edges with 3 Pd, and corners with 6 Pb.", "The band gap is indirect, from Γ to a point near k = (0.2, 0, 0). At their nearest, the two edges' k-points lie 0.28 Å⁻¹ apart. The least direct gap lies at a point near k = (0.32, 0.32, 0.32). Here k is in the reciprocal axes of the conventional cell.", "With spin–orbit coupling any gap is at most 0.04 eV.", "Without a U, the gap in r²SCAN of a compound with moments on an open d shell can be several times too narrow."]}, "run_times": {"relaxation_and_ground_state": ["The learned potential PET-MAD, first guess at the structure, which DFT may not use (18 atoms): 15 s on 4 vCPUs (AMD EPYC).", "r²SCAN single point, 3 runs (18 atoms): from 16 s (48 k-points, spin-polarised) to 23 s (75 k-points, spin-polarised, light settings) on 4 vCPUs (Intel Xeon), summing to 59 s.", "r²SCAN single point, 16 runs (spin-polarised): from 8 s (18 atoms, 150 k-points, light settings) to 38 s (36 atoms, 96 k-points, light settings) on 16 vCPUs (Intel Xeon), summing to 5.2 min.", "r²SCAN relaxation, 4 runs (18 atoms, spin-polarised): from 20 s (196 k-points, 7 steps) to 78 s (180 k-points, 7 steps) on 16 vCPUs (Intel Xeon), summing to 3.1 min.", "r²SCAN single point with band energies, 3 runs (18 atoms, 196 k-points, spin-polarised): from 19 s (bands at 40 k-points) to 37 s (bands at 73 k-points) on 16 vCPUs (Intel Xeon), summing to 87 s.", "r²SCAN single point with band energies (18 atoms, 75 k-points, bands at 9 k-points, spin-polarised): 30 s on 4 vCPUs (Intel Xeon).", "r²SCAN+SOC single point with band energies (18 atoms, 75 k-points, bands at 9 k-points): 44 s on 16 vCPUs (Intel Xeon).", "Together these used 2.9 vCPU-hours."]}}